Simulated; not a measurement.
{"formula": "Cu4Zn3Ga", "space_group": "P4/mmm", "property": "relaxed structure and formation energy", "method": {"name": "r²SCAN", "program": "dft", "known_error": "On alloys and other crystals with few anions or none in our tests, it missed measured formation enthalpies by 0.05 eV per atom and volumes by 1.5% on average. Its competing phases and elements may have used any of our builds. Put on one zero, their energies agreed within 0.13 meV per atom in nine of ten, but about one magnetic run in fifty ended in another state."}, "notes": ["A learned potential took the relaxation's first steps, and DFT finished it. No distortion of lower symmetry was looked for, except any that an order of spins or orbitals brings, so the crystal may be unstable against one.", "The hull is built from a list of measured and predicted phases of these elements, in the same method. Most of those were relaxed by a learned potential and then loosely by DFT, which in a few left the potential's cell as it was.", "In our tests the cohesive energies of 22 transition metals missed by 0.4 eV per atom on average, and a compound carries its elements' errors in proportion.", "The states at the Fermi level are averaged over about 0.1 eV.", "A label such as Zn1 counts that element's sites, in the structure's order.", "The formation energy is relative to fcc Cu, hcp Zn and α-Ga."], "values": {"formation_energy_eV_per_atom": -0.103, "energy_above_hull_meV_per_atom": 20, "cohesive_energy_eV_per_atom": 2.96, "band_gap_eV": 0.0, "states_at_fermi_level_per_eV_per_atom": 0.22, "unenhanced_sommerfeld_coefficient_mJ_per_K2_per_mol_of_atoms": 0.51, "density_g_per_cm3": 8.58, "volume_Å3_per_atom": 12.59, "magnetic_order": "none", "dimensions_of_bonding": 3, "is_polar": false, "nearest_neighbours_Å": {"Cu–Ga": 2.54, "Cu–Zn": 2.54}, "neighbours": {"Cu": "6 Zn at 2.54 Å, 2 Ga at 2.54 Å and 6 Cu (1 at 2.92, 1 at 2.93 and 4 at 2.94 Å)", "Zn1": "8 Cu at 2.54 Å and 6 Zn (2 at 2.92 and 4 at 2.94 Å)", "Zn2": "8 Cu at 2.54 Å, 2 Zn at 2.92 Å and 4 Ga at 2.94 Å", "Zn3": "8 Cu at 2.54 Å, 2 Ga at 2.92 Å and 4 Zn at 2.94 Å", "Ga": "8 Cu at 2.54 Å and 6 Zn (2 at 2.92 and 4 at 2.94 Å)"}, "lowest_mixture_of_other_formulas": [{"formula": "Cu5Zn8", "space_group": "I-43m", "share_of_atoms": 0.609, "formation_energy_eV_per_atom": -0.126, "structure_is_from": "the Materials Project"}, {"formula": "Cu9Ga4", "space_group": "P-43m", "share_of_atoms": 0.344, "formation_energy_eV_per_atom": -0.118, "structure_is_from": "the Materials Project"}, {"formula": "Cu10Ga7", "space_group": "C2/m", "share_of_atoms": 0.046, "formation_energy_eV_per_atom": -0.121, "structure_is_by_analogy": true}], "energy_above_that_mixture_meV_per_atom": 20}, "structure": {"cell": {"a": 4.151, "c": 5.842}, "sites": [["Cu", "4i", 0, 0.5, 0.2495], ["Zn", "1a", 0, 0, 0], ["Zn", "1b", 0, 0, 0.5], ["Zn", "1c", 0.5, 0.5, 0], ["Ga", "1d", 0.5, 0.5, 0.5]], "relaxed_in": "r²SCAN", "before_relaxation": {"source": "a calculated one from the Alexandria database", "space_group": "Pmma", "cell": {"a": 8.448, "b": 5.896, "c": 4.231}, "sites": [["Cu", "4g", 0, 0.2497, 0], ["Cu", "4k", 0.25, 0.2496, 0.4717], ["Zn", "2c", 0, 0, 0.5], ["Zn", "2e", 0.25, 0, 0.9741], ["Zn", "2f", 0.25, 0.5, 0.9742], ["Ga", "2d", 0, 0.5, 0.5]]}}, "notes_on_the_results": {"notes": ["The crystal's relaxation began in space group Pmma with 16 atoms in the primitive cell, and ended within 0.03 Å of the higher symmetry of space group P4/mmm.", "Another structure of this formula, one from Alexandria in space group Pmma, is level with the crystal, and has nearly the same volume.", "No lower state came from starting with parallel spins."]}, "run_times": {"relaxation_and_ground_state": ["The learned potential PET-MAD, first guess at the structure, which DFT may not use (16 atoms): 12 s on 4 vCPUs (Intel Xeon).", "r²SCAN single point, 9 runs: from 7 s (8 atoms, 288 k-points, light settings) to 39 s (16 atoms, 144 k-points, spin-polarised, light settings) on 4 vCPUs, summing to 2.3 min.", "r²SCAN relaxation, 2 runs: 9 s (8 atoms, 392 k-points, 4 steps) and 49 s (16 atoms, 210 k-points, 8 steps) on 4 vCPUs.", "r²SCAN relaxation (16 atoms, 432 k-points, 4 steps): 21 s on 16 vCPUs (AMD EPYC).", "r²SCAN single point with band energies (8 atoms, 490 k-points, bands at 207 k-points): 10 s on 4 vCPUs (AMD EPYC 9R45).", "Together these used 20 vCPU-minutes."]}}